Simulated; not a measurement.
{"formula": "MnSeO4·5H2O", "space_group": "P-1", "property": "magnetic ground state among collinear orders", "method": {"name": "r²SCAN+U+rVV10 (U = 1.7 eV on Mn)", "program": "dft", "known_error": "On oxides and halides with a U in our tests, it told rightly whether a magnet has a net moment or is an antiferromagnet in 158 of 184, missed measured ordered moments by 0.3 μB on average, and gave an order to 10 of 11 that really have none. Its competing phases and elements may have used one too. Put on one zero, their energies agreed within 0.13 meV per atom in nine of ten, but about one magnetic run in fifty ended in another state."}, "notes": ["The moments are spins alone, and a site's is that within a sphere whose radius is about 0.4 of its atom's shortest bond.", "A label such as Mn1 counts that element's sites, in the structure's order.", "In our tests on oxides of divalent Mn or Ni, the gap in r²SCAN with a U was mostly too narrow, by up to 1.8 eV."], "caution": "Some of these results are doubtful; see the notes after them.", "values": {"magnetic_order": "ferromagnetic", "kind_of_order_is_decided_in_this_method": false, "net_moment_μB_per_formula_unit": 5.0, "magnetisation_T": 0.3, "site_moments_μB": {"Mn1": 4.24, "Mn2": 4.27}, "list_of_orders": [{"order": "spins opposed in all of the Mn1–Mn2 pairs at 5.50 Å, none of the Mn1–Mn1 pairs at 6.23 Å and all at 6.33 Å", "energy_meV_per_magnetic_atom": -0.1}, {"order": "spins opposed in half of the Mn1–Mn2 pairs at 5.50 Å, none of the Mn1–Mn1 pairs at 6.23 Å and all at 6.33 Å", "energy_meV_per_magnetic_atom": -0.1}, {"order": "spins opposed in none of the Mn1–Mn2 pairs at 5.50 Å, none of the Mn1–Mn1 pairs at 6.23 Å and all at 6.33 Å", "energy_meV_per_magnetic_atom": -0.1}, {"order": "parallel spins", "energy_meV_per_magnetic_atom": 0}]}, "structure": {"cell": {"a": 6.235, "b": 6.333, "c": 10.614, "alpha": 76.39, "beta": 82.23, "gamma": 70.71}, "sites": [["Mn", "1a", 0, 0, 0], ["Mn", "1g", 0, 0.5, 0.5], ["H", "2i", 0.103, 0.3219, 0.0973], ["H", "2i", 0.1304, 0.1481, 0.7102], ["H", "2i", 0.1656, 0.6207, 0.8774], ["H", "2i", 0.2231, 0.8012, 0.5112], ["H", "2i", 0.2526, 0.6203, 0.6442], ["H", "2i", 0.2621, 0.9362, 0.2977], ["H", "2i", 0.2955, 0.1089, 0.3702], ["H", "2i", 0.3592, 0.1518, 0.6301], ["H", "2i", 0.3599, 0.1739, 0.8678], ["H", "2i", 0.447, 0.901, 0.8911], ["Se", "2i", 0.3573, 0.5244, 0.211], ["O", "2i", 0.0275, 0.7285, 0.9088], ["O", "2i", 0.1491, 0.7033, 0.5752], ["O", "2i", 0.174, 0.7841, 0.1757], ["O", "2i", 0.1947, 0.1879, 0.6229], ["O", "2i", 0.2918, 0.4038, 0.3604], ["O", "2i", 0.3146, 0.0354, 0.8986], ["O", "2i", 0.3402, 0.9462, 0.3685], ["O", "2i", 0.3538, 0.367, 0.1092], ["O", "2i", 0.3866, 0.4498, 0.7933]], "relaxed_in": "r²SCAN+U+rVV10 (U = 1.7 eV on Mn)", "starting_structure": "a measured one from the Crystallography Open Database"}, "ground_state": {"method": "r²SCAN+U+rVV10", "program": "dft", "energy_above_hull_meV_per_atom": 14}, "notes_on_the_results": {"notes": ["By their coarse meshes of k-points, the list's energies can be several meV off.", "The lowest orders that were compared lie within 1 meV per magnetic atom of each other, so in this method the crystal would order only below about 10 K, if at all, unless other pairs of spins couple more strongly.", "The magnetic order is undecided, since the lowest states are too close to rank with confidence. One of them has opposed spins and no net moment, and the values are for another.", "No state is clearly lower than this one, of those found from 12 collinear starts. The list's distances and energies, per Mn, are from rougher runs with fewer k-points, on the structure relaxed from parallel spins. With the full k-points, and relaxed only where that promised a gain, the best other state lies 0.1 meV per Mn lower. That is so slight that parallel spins are shown by convention. The gap depends on the order: in r²SCAN+U+rVV10 and on the same k-points, another state, with opposed spins and no net moment, has a gap that is 0.08 eV wider. The list leaves out further states, from −0.1 up."]}}